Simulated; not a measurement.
{"formula": "Ba3SnP3", "space_group": "P2_1/c", "property": "surface energy and band edges", "of": {"face": "(0 1 0)", "termination": "Sn, with P at 0.32 Å beneath it as cut"}, "method": {"name": "r²SCAN+rVV10 on a slab, with HSE06 for the band edges that are marked so", "program": "dft", "known_error": "In our tests on ten faces, ionisation energies were on average 0.4 eV off in HSE06 and 0.8 in r²SCAN, and up to 1.1 and 1.7 too low (MgO), and seven faces' affinities 0.3 and 0.4 eV off on average, and up to 0.9 and 1.2; the surface energy is untested."}, "notes": ["The band edges given are the crystal's own.", "The surface stress is rough: in our test on one face of a metal, it went from 0.8 to 1.9 N/m with the mesh and the thickness.", "The cut parts a slightly buckled plane of atoms, and a face that ends in the whole plane can have very different values.", "The cut breaks 11.5 Ba–P (3.27 to 3.73 Å), 5.8 Sn–P (2.49 to 2.54 Å) and 1.4 Sn–Sn (2.91 Å) bonds per nm², for the two new faces together.", "The slab is bare and stoichiometric. A learned potential (PET-OMat) chose its cut and starting positions, from which r²SCAN+rVV10 relaxed it, with its middle held. A reconstruction may have been missed.", "The values leave out spin–orbit coupling."], "caution": "Some of these results are doubtful; see the notes after them.", "structure": {"cell": {"a": 8.819, "b": 12.697, "c": 8.625, "beta": 114.23}, "sites": [["Ba", "4e", 0.0001, 0.1648, 0.0088], ["Ba", "4e", 0.2321, 0.5696, 0.2016], ["Ba", "4e", 0.4396, 0.2053, 0.821], ["Sn", "4e", 0.3354, 0.5062, 0.8616], ["P", "4e", 0.1664, 0.1322, 0.433], ["P", "4e", 0.2574, 0.6972, 0.8749], ["P", "4e", 0.3407, 0.0314, 0.0806]], "relaxed_in": "r²SCAN+rVV10", "starting_structure": "a calculated one from the Materials Project", "slab": {"atoms": 56, "thickness_A": 25.4, "surface_cell": {"a": 8.63, "b": 8.82, "gamma": 114.2}}}, "values": {"surface_energy_J_per_m2": 0.68, "ionisation_energy_eV": 3.63, "electron_affinity_eV": 2.61, "ionisation_energy_hse06_eV": 3.74, "electron_affinity_hse06_eV": 2.37, "work_function_eV": 3.41, "gap_at_face_eV": 0.0, "tensile_surface_stress_averaged_over_directions_N_per_m": 0.8, "outer_atoms_move_out_from_slab_middle_A": {"Sn": -0.54}}, "ground_state": {"method": "r²SCAN+rVV10", "program": "dft", "energy_above_hull_meV_per_atom": 0, "magnetic_order": "none"}, "notes_on_the_results": {"notes": ["Relaxing forms new Sn–P bonds of 2.54 Å in place of severed ones.", "It moves Sn atoms by up to 2.2 Å, so the values are of a face that has rearranged, and may no longer end as it was cut.", "The face has states of its own at the Fermi level. Moments or a larger reconstruction could open a gap and lower the energy.", "HSE06 was run on a mesh that is coarse for a slab with no gap, so its band edges are less sure.", "Another cut of this face gives 0.73 J/m².", "The remaining notes are on the crystal's structure and ground state.", "At its size, the gap in r²SCAN+rVV10 is typically 20 to 40% too narrow, by our tests, and can be under half the real one."]}, "run_times": {"this_property": ["The learned potential PET-OMat, first guess at the structure, which DFT may not use (28 atoms): 8 s on 4 vCPUs (Intel Xeon).", "The learned potential PET-OMat, screening and relaxations of candidate slabs, 3 runs (at most 128 atoms): from 75 s (1 face) to 13 min (15 faces) on 16 vCPUs, summing to 17 min.", "r²SCAN+rVV10 relaxation in a fixed cell, 12 runs (cell with vacuum): from 27 s (28 atoms, 4 k-points, 5 steps) to 3.5 min (84 atoms, 6 k-points, 9 steps) on 16 vCPUs (AMD EPYC), summing to 16 min.", "r²SCAN+rVV10 single point, 19 runs: from 14 s (28 atoms, 9 k-points, cell with vacuum) to 3.1 min (84 atoms, 35 k-points, cell with vacuum) on 16 vCPUs (AMD EPYC), summing to 20 min.", "r²SCAN+rVV10 single point (28 atoms, 4 k-points, cell with vacuum): 55 s on 4 vCPUs (AMD EPYC).", "HSE06 single point with band energies (28 atoms, 10 k-points, bands at 6 k-points): 41 s on 32 vCPUs (AMD EPYC).", "r²SCAN+rVV10 single point with band energies, 5 runs: from 12 s (28 atoms, 12 k-points, bands at 1 k-point) to 5.5 min (84 atoms, 12 k-points, bands at 14 k-points, cell with vacuum) on 16 vCPUs (AMD EPYC), summing to 11 min.", "HSE06 single point, 2 runs (28 atoms, cell with vacuum): 6.2 min (4 k-points) and 17 min (9 k-points) on 16 vCPUs (AMD EPYC).", "HSE06 single point, 3 runs (56 atoms, cell with vacuum): from 80 min (4 k-points) to 2.1 h (6 k-points) on 32 vCPUs (AMD EPYC), summing to 5.2 h.", "Together these used 191 vCPU-hours.", "These runs were for 5 cuts of its faces together."]}}